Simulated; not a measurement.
{"formula": "NaLi3TiS4", "space_group": "P-43m", "property": "electric field gradients and quadrupole couplings", "method": {"name": "r²SCAN", "program": "dft", "known_error": "In our tests on 74 crystals, 83 quadrupole couplings of various elements lay typically 10% from the measured ones, and within 25% four times in five, though small ones can be far off."}, "notes": ["The gradients are for atoms at rest. Vzz is the tensor's principal value of largest size. A coupling is the size of eQVzz/h, for the isotope's tabulated quadrupole moment Q (Stone, IAEA, INDC(NDS)-0833, 2021).", "The remaining notes are on the crystal's structure and ground state.", "The gap in r²SCAN is typically 20 to 30% too narrow, by our tests."], "values": {"sites": {"Na": {"Vzz_1e21_V_per_m2": 0.0}, "Li": {"Vzz_1e21_V_per_m2": -0.047, "asymmetry": 0.0, "Vzz_axis": "along ⟨100⟩", "isotope": "7Li", "quadrupole_coupling_size_MHz": 0.046, "highest_NQR_line_MHz": 0.023}, "Ti": {"Vzz_1e21_V_per_m2": 0.0}, "S": {"Vzz_1e21_V_per_m2": -0.37, "asymmetry": 0.0, "isotope": "33S", "quadrupole_coupling_size_MHz": 0.616, "highest_NQR_line_MHz": 0.308}}}, "structure": {"cell": {"a": 5.906}, "sites": [["Na", "1a", 0, 0, 0], ["Li", "3c", 0, 0.5, 0.5], ["Ti", "1b", 0.5, 0.5, 0.5], ["S", "4e", 0.2801, 0.2801, 0.2801]], "relaxed_in": "r²SCAN", "starting_structure": "a calculated one, made by putting other elements into a structure from the Materials Project or the Crystallography Open Database and relaxing it with the learned potential PET-OMat"}, "ground_state": {"method": "r²SCAN", "program": "dft", "energy_above_hull_meV_per_atom": 23, "magnetic_order": "none"}, "notes_on_the_results": {"notes": ["Among the atoms of Li, Vzz lies along 3 different directions."]}, "run_times": {"this_property": ["r²SCAN single point with electric field gradients (9 atoms, 256 k-points): 10 s on 4 vCPUs (Intel Xeon)."]}}